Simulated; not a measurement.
{"formula": "RbHgClF2", "space_group": "P4/mmm", "property": "relaxed structure and formation energy", "method": {"name": "r²SCAN", "program": "dft", "known_error": "On oxides and halides in our tests, it missed measured formation enthalpies by 0.07 eV per atom and volumes by 1% on average. Its competing phases and elements may have used any of our builds. Put on one zero, their energies agreed within 0.13 meV per atom in nine of ten, but about one magnetic run in fifty ended in another state."}, "notes": ["A learned potential took the relaxation's first steps, and DFT finished it. No distortion of lower symmetry was looked for, except any that an order of spins or orbitals brings, so the crystal may be unstable against one.", "The values with spin–orbit coupling rest on a further run, with no atom moved. All the others leave it out.", "The hull is built from a list of measured and predicted phases of these elements, in the same method. Most of those were relaxed by a learned potential and then loosely by DFT, which in a few left the potential's cell as it was.", "The formation energy is relative to bcc Rb, solid Hg, Cl₂ molecules and F₂ molecules.", "Our list of phases has no other structure of this formula, so none was compared."], "values": {"formation_energy_eV_per_atom": -1.866, "energy_above_hull_meV_per_atom": 61, "cohesive_energy_eV_per_atom": 2.72, "band_gap_eV": 0.76, "gap_is_direct": false, "least_direct_gap_eV": 2.74, "density_g_per_cm3": 5.41, "volume_Å3_per_atom": 22.09, "magnetic_order": "none", "formation_energy_with_spin_orbit_eV_per_atom": -1.857, "band_gap_with_spin_orbit_eV": 0.67, "least_direct_gap_with_spin_orbit_eV": 2.7, "dimensions_of_bonding": 3, "is_polar": false, "nearest_neighbours_Å": {"Hg–F": 2.31, "Hg–Cl": 2.6, "Rb–Cl": 3.26}, "neighbours": {"Rb": "4 Cl at 3.26 Å and 8 F at 3.47 Å [RbCl₄F₈ cuboctahedron]", "Hg": "4 F at 2.31 Å and 2 Cl at 2.60 Å [HgF₄Cl₂ octahedron]", "Cl": "2 Hg at 2.60 Å (180° apart) and 4 Rb at 3.26 Å", "F": "2 Hg at 2.31 Å (180° apart) and 4 Rb at 3.47 Å"}, "lowest_mixture_of_other_formulas": [{"formula": "RbHgF3", "space_group": "Pnma", "share_of_atoms": 0.526, "formation_energy_eV_per_atom": -2.174, "structure_is_by_analogy": true}, {"formula": "Rb2HgCl2F2", "space_group": "I4/mmm", "share_of_atoms": 0.295, "formation_energy_eV_per_atom": -2.057, "structure_is_from": "Alexandria"}, {"formula": "RbHg5Cl11", "space_group": "C2/m", "share_of_atoms": 0.179, "formation_energy_eV_per_atom": -0.985, "structure_is_from": "the Materials Project"}], "energy_above_that_mixture_meV_per_atom": 61}, "structure": {"cell": {"a": 4.612, "c": 5.192}, "sites": [["Rb", "1a", 0, 0, 0], ["Hg", "1d", 0.5, 0.5, 0.5], ["Cl", "1c", 0.5, 0.5, 0], ["F", "2e", 0, 0.5, 0.5]], "relaxed_in": "r²SCAN", "before_relaxation": {"source": "a calculated one from the Alexandria database", "space_group": "P4/mmm", "cell": {"a": 4.693, "c": 5.265}, "sites": [["Rb", "1a", 0, 0, 0], ["Hg", "1d", 0.5, 0.5, 0.5], ["Cl", "1c", 0.5, 0.5, 0], ["F", "2e", 0, 0.5, 0.5]]}}, "notes_on_the_results": {"notes": ["Through its 2 Cl and 4 F, Hg shares corners with 6 Hg (Hg–F/Cl–Hg 180°). That count leaves out Rb.", "The RbHgF₃ in the mixture lies 11 meV per atom below a measured form, which is in space group Pm-3m (COD 1527534).", "No moments survive from a start with parallel spins.", "The band gap is indirect, from A to Γ. The least direct gap lies at Γ.", "At its size, the gap in r²SCAN is typically 20 to 40% too narrow, by our tests, and can be under half the real one."]}, "run_times": {"relaxation_and_ground_state": ["The learned potential PET-MAD, first guess at the structure, which DFT may not use (5 atoms): 11 s on 4 vCPUs (Intel Xeon).", "r²SCAN single point, 3 runs (5 atoms): from 4 s (96 k-points) to 9 s (320 k-points) on 4 vCPUs (Intel Xeon), summing to 19 s.", "r²SCAN relaxation (5 atoms, 5×5×5 k-mesh, 4 steps): 7 s on 4 vCPUs (Intel Xeon).", "r²SCAN single point with band energies, 2 runs (5 atoms, 192 k-points): 6 s (bands at 20 k-points) and 13 s (bands at 126 k-points) on 4 vCPUs (Intel Xeon).", "r²SCAN+SOC single point with band energies (5 atoms, 96 k-points, bands at 12 k-points): 11 s on 4 vCPUs (Intel Xeon).", "Together these used 4.5 vCPU-minutes."]}}